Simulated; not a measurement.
{"formula": "BaZnGe", "space_group": "P-6m2", "property": "Bader charges", "method": {"name": "r²SCAN, with Bader's analysis of the density", "program": "our DFT code", "known_error": "In our tests on over 100 crystals, our DFT code's and VASP's mean charges of an element differed by 0.01 e in the median, and by about 0.3 e at most, in perchlorates, where our DFT code's match a calculation with all the electrons."}, "notes": ["A Bader charge is not an oxidation state: in a salt it's usually smaller, and in an alloy it also counts how the atoms share the space.", "Our own script averages the atoms' charges, and gives any maximum of the density on a bond between two like atoms of a non-metal or metalloid to those atoms.", "Electrons between the atoms, as in an electride, count as an atom's unless the density has a maximum there."], "structure": {"cell": {"a": 4.4, "c": 4.919}, "sites": [["Ba", "1a", 0, 0, 0], ["Zn", "1d", "1/3", "2/3", 0.5], ["Ge", "1f", "2/3", "1/3", 0.5]], "relaxed_in": "r²SCAN", "starting_structure": "a calculated one from the Alexandria database"}, "values": {"mean_charges_e": {"Ba": 1.26, "Zn": -0.11, "Ge": -1.14}, "mean_basin_volumes_Å3": {"Ba": 28.9, "Zn": 21.7, "Ge": 31.8}}, "ground_state": {"method": "r²SCAN", "program": "our DFT code", "energy_above_hull_meV_per_atom": 5, "magnetic_order": "none"}, "notes_on_the_results": {"notes": ["The remaining notes are on the crystal's structure and ground state.", "The crystal lies 5 meV per atom above another structure of this formula, a measured one (COD 1527801) in space group P6_3/mmc."]}, "run_times": {"this_property": ["Our DFT code, r²SCAN single point with Bader charges (3 atoms, 3,150 k-points): 22 s on 4 vCPUs (AMD EPYC)."]}}